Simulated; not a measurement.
{"formula": "Cs2PaNp3O12", "space_group": "P-1", "property": "relaxed structure and formation energy", "method": {"name": "r²SCAN+U (U = 1 eV on Np)", "program": "dft", "known_error": "On 18 oxides and halides of Np and Pu in our tests, each left out of the fit of its elements' energies, it missed measured formation enthalpies by 0.04 eV per atom on average, but, partly against estimated enthalpies, it put some halides 0.05 to 0.27 too low."}, "notes": ["A learned potential took the relaxation's first steps, and DFT finished it. No distortion of lower symmetry was looked for, except any that an order of spins or orbitals brings, so the crystal may be unstable against one.", "The values with spin–orbit coupling rest on a further run, with no atom moved and the spins started along c. All the others leave it out.", "The hull is built from a list of measured and predicted phases of these elements, in the same method. Most of those were relaxed by a learned potential and then loosely by DFT, which in a few left the potential's cell as it was.", "The energies of the metals with a U, and of O₂, F₂ and Cl₂, each have a shift that is fitted to measured formation enthalpies.", "A label such as Np1 counts that element's sites, in the structure's order.", "The crystal's structure is within 0.1 Å of space group C2/m.", "The formation energy is relative to bcc Cs, tetragonal Pa, Np's fitted energy and O₂'s fitted energy.", "Few compounds of Pa have been made, so a missing competing phase is likelier than usual.", "The moments on neptunium are the spins alone, without the orbital moment, which opposes the spin and is usually as large or larger. The real moments on neptunium, and their order, may be quite different, or they may vanish.", "Protactinium and neptunium have no stable isotopes, so this crystal is radioactive.", "The formation energy isn't corrected for spin–orbit coupling.", "In our tests on NpO₂ and PuO₂, the gap in r²SCAN+U was 0.9 to 1.4 eV too narrow (against the measured gaps in McCleskey et al., J. Appl. Phys. 113, 013515, 2013).", "With spin–orbit coupling a gap in r²SCAN+U is usually too narrow, so it needn't be nearer the real one than the gap without.", "r²SCAN+U can choose the wrong magnetic order, or give one to a crystal that really has none.", "With a U, an order of the f orbitals can distort a crystal far more than it really does."], "caution": "Some of these results are doubtful; see the notes after them.", "structure": {"cell": {"a": 7.889, "b": 7.899, "c": 7.903, "alpha": 60.23, "beta": 60.42, "gamma": 60.67}, "sites": [["Cs", "2i", 0.3949, 0.3857, 0.8632], ["Pa", "1a", 0, 0, 0], ["Np", "1b", 0, 0, 0.5], ["Np", "1f", 0.5, 0, 0.5], ["Np", "1g", 0, 0.5, 0.5], ["O", "2i", 0.0642, 0.6832, 0.1842], ["O", "2i", 0.0737, 0.0668, 0.2051], ["O", "2i", 0.0831, 0.6648, 0.5494], ["O", "2i", 0.3098, 0.3062, 0.4272], ["O", "2i", 0.3128, 0.934, 0.8186], ["O", "2i", 0.3356, 0.9199, 0.4464]], "relaxed_in": "r²SCAN+U (U = 1 eV on Np)", "before_relaxation": {"source": "a calculated one from the Alexandria database", "space_group": "R-3m", "cell": {"a": 7.938, "c": 19.454}, "sites": [["Cs", "6c", 0, 0, 0.3772], ["Pa", "3a", 0, 0, 0], ["Np", "9d", 0.5, 0, 0.5], ["O", "18h", 0.1265, 0.8735, 0.1856], ["O", "18h", 0.1311, 0.8689, 0.9369]]}}, "values": {"formation_energy_eV_per_atom": -3.085, "energy_above_hull_meV_per_atom": 7, "band_gap_eV": 1.86, "gap_is_direct": false, "least_direct_gap_eV": 1.89, "density_g_per_cm3": 6.61, "volume_Å3_per_atom": 19.54, "magnetic_order": "ferrimagnetic", "kind_of_order_is_decided_in_this_method": false, "net_moment_μB_per_formula_unit": 2.0, "band_gap_with_spin_orbit_eV": 1.44, "dimensions_of_bonding": 3, "is_polar": false, "nearest_neighbours_Å": {"Np–O": 1.95, "Pa–O": 2.1, "Cs–O": 3.37}, "neighbours": {"Cs": "12 O at 3.37 to 3.96 Å [4 more O at 4.08 to 4.19 Å]", "Pa": "6 O (2 at 2.10, 2 at 2.12 and 2 at 2.31 Å) [PaO₆ octahedron]", "Np1": "6 O (2 at 1.95 and 4 at 2.26 Å, the nearest two 180° apart) [NpO₆ octahedron, uneven bonds, angles 85 to 95°]", "Np2 and Np3": "6 O at 1.97 to 2.14 Å [NpO₆ octahedron]", "O1 and O2": "1 Np at 1.95 to 2.11 Å, 1 Pa at 2.12 to 2.31 Å and 2 Cs at 3.48 to 3.96 Å", "O3 and O6": "2 Np (1 at 1.97 and 1 at 2.26 Å) (138° apart) and 2 Cs at 3.47 to 3.83 Å", "O4": "2 Np at 2.08 and 2.11 Å (143° apart) and 2 Cs at 3.37 and 3.92 Å", "O5": "1 Pa at 2.10 Å, 1 Np at 2.14 Å and 2 Cs at 3.43 and 3.91 Å"}, "shortest_distances_of_other_pairs_Å": {"Np–Np": 3.94, "Pa–Np": 3.95}, "lowest_mixture_of_other_formulas": [{"formula": "Cs2Np2O7", "space_group": "C2/m", "share_of_atoms": 0.611, "formation_energy_eV_per_atom": -2.774, "structure_is_by_analogy": true}, {"formula": "Np2O5", "space_group": "C2/c", "share_of_atoms": 0.194, "formation_energy_eV_per_atom": -3.232, "structure_is_from": "the Materials Project"}, {"formula": "Pa2O5", "space_group": "R-3m", "share_of_atoms": 0.194, "formation_energy_eV_per_atom": -3.954, "structure_is_from": "our own calculations"}], "energy_above_that_mixture_meV_per_atom": 7}, "notes_on_the_results": {"notes": ["The crystal's relaxation began in space group R-3m with 18 atoms in the primitive cell, and didn't keep that symmetry.", "Through its 6 O, Pa shares corners with 6 Np. Through its 6 O, each Np shares corners with 2 Pa and 4 Np (Np–O–Np 138 to 143°). That count leaves out Cs.", "No other structure of this formula was found to lie lower.", "The magnetic order is undecided, since the lowest states are too close to rank with confidence.", "Occupations of the f shells' natural orbitals, out of 1 for each spin, with U = 1 eV on Np: Np1, majority 0.99, 0.98, 0.45, 0.19 × 2, 0.08, 0.06 and minority 0.31, 0.15 × 2, 0.07 × 2, 0.04, 0.00; Np3, majority 1.00, 0.46, 0.32, 0.31, 0.15, 0.14, 0.11 and minority 0.34, 0.23, 0.22, 0.14, 0.13, 0.10, 0.00; Np2, majority 1.00, 0.44, 0.34, 0.30, 0.15, 0.13, 0.11 and minority 0.33, 0.23, 0.22, 0.15, 0.13, 0.11, 0.00. These 5f orbitals are found without spin–orbit coupling, which would mix them, so the real states are combinations of them.", "The electrons with a U may settle in several states, and this is the lowest that a search found in this cell. The orbitals with a U have less symmetry than the starting structure, and the atoms were free to follow.", "The band gap is indirect, from the zone-boundary point k = (0, 0.5, 0) to the zone-boundary point k = (0, 0, 0.5). Both edges of the gap belong to the majority spin. The least direct gap within one spin lies at the zone-boundary point k = (0, 0, 0.5). Here k is in the reciprocal axes of the conventional cell."]}, "run_times": {"relaxation_and_ground_state": ["The learned potential PET-OMat, first guess at the structure, which DFT may not use (18 atoms): 7 s on 4 vCPUs (AMD EPYC).", "r²SCAN+U single point, 5 runs (18 atoms, 3×3×3 k-mesh): from 73 s to 2.6 min (both of those: spin-polarised) on 4 vCPUs (Intel Xeon), summing to 9.8 min.", "r²SCAN+U single point, 29 runs (spin-polarised): from 10 s (18 atoms, 24 k-points, light settings) to 4.8 min (36 atoms, 72 k-points) on 16 vCPUs, summing to 29 min.", "r²SCAN+U search for the lowest filling of the orbitals, 3 runs (18 atoms, spin-polarised, light settings): from 63 s (12 k-points) to 10 min (2×2×2 k-mesh) on 4 vCPUs (Intel Xeon), summing to 19 min.", "r²SCAN+U relaxation, 5 runs (18 atoms, spin-polarised): from 3.6 min (5×5×5 k-mesh, 2 steps) to 20 min (60 k-points, 23 steps) on 16 vCPUs, summing to 38 min.", "r²SCAN+U single point with band energies, 3 runs (18 atoms, spin-polarised): from 23 s (3×3×3 k-mesh, bands at 16 k-points) to 3.2 min (144 k-points, bands at 156 k-points) on 16 vCPUs, summing to 6.5 min.", "r²SCAN+U+SOC single point with band energies, 2 runs (18 atoms, 3×3×3 k-mesh): 5.8 min (bands at 16 k-points) and 29 min (with a search for the band edges over many further k-points) on 16 vCPUs (Intel Xeon).", "Together these used 31 vCPU-hours."]}}